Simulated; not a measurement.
{"formula": "Zn3Al2S6", "space_group": "R3", "property": "electric field gradients and quadrupole couplings", "method": {"name": "r²SCAN", "program": "dft", "known_error": "In our tests on 74 crystals, 83 quadrupole couplings of various elements lay typically 10% from the measured ones, and within 25% four times in five, though small ones can be far off."}, "notes": ["The gradients are for atoms at rest. Vzz is the tensor's principal value of largest size. A coupling is the size of eQVzz/h, for the isotope's tabulated quadrupole moment Q (Stone, IAEA, INDC(NDS)-0833, 2021). A site's number counts its element's sites in the structure's order.", "The remaining notes are on the crystal's structure and ground state.", "The gap in r²SCAN is typically 20 to 30% too narrow, by our tests."], "structure": {"cell": {"a": 6.558, "c": 18.353}, "sites": [["Zn", "9b", 0.005, 0.3172, 0], ["Al", "3a", 0, 0, 0.1653], ["Al", "3a", 0, 0, 0.5019], ["S", "3a", 0, 0, 0.2898], ["S", "3a", 0, 0, 0.6268], ["S", "3a", 0, 0, 0.9505], ["S", "9b", 0.0148, 0.3352, 0.1276]], "relaxed_in": "r²SCAN", "starting_structure": "a calculated one from the Materials Project"}, "values": {"sites": {"Zn": {"Vzz_1e21_V_per_m2": -4.16, "asymmetry": 0.46, "isotope": "67Zn", "quadrupole_coupling_size_MHz": 12.3, "highest_NQR_line_MHz": 3.54}, "Al1": {"Vzz_1e21_V_per_m2": 0.63, "asymmetry": 0.0, "Vzz_axis": "along c (towards a neighbouring S)", "isotope": "27Al", "quadrupole_coupling_size_MHz": 2.22, "highest_NQR_line_MHz": 0.666}, "Al2": {"Vzz_1e21_V_per_m2": 0.24, "asymmetry": 0.0, "Vzz_axis": "along c (towards a neighbouring S)", "isotope": "27Al", "quadrupole_coupling_size_MHz": 0.868, "highest_NQR_line_MHz": 0.26}, "S1": {"Vzz_1e21_V_per_m2": 2.15, "asymmetry": 0.0, "isotope": "33S", "quadrupole_coupling_size_MHz": 3.6, "highest_NQR_line_MHz": 1.8}, "S2": {"Vzz_1e21_V_per_m2": 2.26, "asymmetry": 0.0, "isotope": "33S", "quadrupole_coupling_size_MHz": 3.8, "highest_NQR_line_MHz": 1.9}, "S3": {"Vzz_1e21_V_per_m2": -6.25, "asymmetry": 0.0, "isotope": "33S", "quadrupole_coupling_size_MHz": 10.5, "highest_NQR_line_MHz": 5.24}, "S4": {"Vzz_1e21_V_per_m2": -7.95, "asymmetry": 0.22, "isotope": "33S", "quadrupole_coupling_size_MHz": 13.3, "highest_NQR_line_MHz": 6.72}}}, "ground_state": {"method": "r²SCAN", "program": "dft", "energy_above_hull_meV_per_atom": 25, "magnetic_order": "none"}, "notes_on_the_results": {"notes": ["By Löwdin's projections, Al1's p orbital along the axis of Vzz holds 0.53 electrons, and the two across it 0.53 each on average; Al2's p orbital along the axis of Vzz holds 0.54 electrons, and the two across it 0.53 each on average. These counts move charge from anions to cations, so they compare only between sites with like neighbours, and to about 0.03 electron. In our tests an imbalance of under 0.2 electron followed the gradient poorly."]}, "run_times": {"this_property": ["r²SCAN single point with electric field gradients (11 atoms, 196 k-points): 8 s on 4 vCPUs (AMD EPYC).", "r²SCAN single point (11 atoms, 196 k-points): 11 s on 4 vCPUs (AMD EPYC).", "Together these used 76 vCPU-seconds."]}}